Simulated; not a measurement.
{"formula": "FeVTe2", "space_group": "P2_1/c", "property": "refractive index and optical absorption", "method": {"name": "r²SCAN+rVV10 by independent particles, moved to HSE06's gap, without excitons, local fields, phonons or spin–orbit coupling", "program": "dft", "known_error": "Our tests don't cover a spectrum that fails its checks."}, "notes": ["HSE06 can open a false gap in a magnetic chalcogenide, pnictide or intermetallic compound of V, Cr, Fe, Co or Ni that is really a metal, or make a real gap far too wide: in one of our tests three times the measured one.", "The remaining notes are on the crystal's structure and ground state.", "r²SCAN's large moments can open a gap in a chalcogenide or pnictide of Fe, Co or Ni that is really a metal, as FeSe is, though a real gap may also be over twice as wide.", "r²SCAN+rVV10 can choose the wrong magnetic order, or give one to a crystal that really has none.", "r²SCAN puts the magnetic metals Cr, Fe and Co too low in energy beside many of their compounds, so this crystal's energy above the hull may be too high."], "caution": "Some of these results are doubtful; see the notes after them.", "structure": {"cell": {"a": 8.161, "b": 6.406, "c": 8.167, "beta": 116.93}, "sites": [["Fe", "4e", 0.1146, 0.1277, 0.0622], ["V", "4e", 0.0201, 0.539, 0.8084], ["Te", "4e", 0.2165, 0.7316, 0.1422], ["Te", "4e", 0.3071, 0.2452, 0.4009]], "relaxed_in": "r²SCAN+rVV10", "starting_structure": "a calculated one from the Alexandria database"}, "values": {"refractive_index_at_589_nm": null, "onset_of_direct_absorption_at_1_per_μm_eV": null}, "ground_state": {"method": "r²SCAN+rVV10", "program": "dft", "energy_above_hull_meV_per_atom": 49, "magnetic_order": "antiferromagnetic", "kind_of_order_is_decided_in_this_method": false}, "notes_on_the_results": {"notes": ["The unshifted direct gap is under 0.15 eV. The dipoles grow as one over that gap, and a shift doesn't shrink them, so the absorption near the edge can be far too high. So none of the figures in these notes is given as a value.", "Optical spectrum by independent particles, in the DFT code with r²SCAN+rVV10, without excitons, local fields, phonons or spin–orbit coupling. Every transition is moved up by 0.48 eV, which makes the least direct gap 0.55 eV, as in HSE06. That is also its band gap.", "The transition across r²SCAN+rVV10's least direct gap is forbidden or nearly so: its Kane energy 2|p|²/m is under 0.01 eV. The first one at that point whose mean Kane energy is 1 eV or more lies 1.67 eV higher.", "Averaged over polarisations, absorption reaches 1 per μm (10⁴ cm⁻¹) at 0.60 eV, which is 0.05 eV above the band gap of 0.55 eV, and 10 per μm at 1.34 eV. At 589 nm (2.10 eV) it is 29 per μm.", "Some polarisation reaches 1 per μm at 0.56 eV, and at 1.28 eV all of them do, a spread of 0.72 eV. The first polarisation lies nearly perpendicular to the ab plane and the last nearly perpendicular to the bc plane, 66° apart.", "Up to 8 eV, the mean ε₂, smoothed by 0.1 eV, has a peak of 14 at 2.9 eV.", "With the ions held, the mean permittivity is 15.69 in the static limit, for a long-wave index of 3.96 and a birefringence of 1.005. At 589 nm the mean refractive index is 3.96 (4.10 along c, 3.81 perpendicular to the bc plane and 4.09 along b), with a birefringence of 0.296. That photon's energy lies above the direct gap, so the index there is the real part of a complex one, and can change fast with the wavelength. The mean index doesn't rise from 656 nm to 486, where it is 3.94 and 3.69, so it has no Abbe number.", "Sunlight (AM1.5G) offers 65.0 mA/cm² above the band gap of 0.55 eV, of which a film 500 nm thick on a mirror, with no reflection at its front, absorbs 61.7. With only the radiative loss of a perfect absorber with that gap, the film's efficiency would be 16.1%.", "The shift exceeds the gap that it corrects, so the strength of the absorption near the edge is uncertain. In a magnet one shift for all transitions is crude, and those within an ion's own shell, which colour many such crystals, are missing. Local fields would lower the index and the absorption most for light polarised perpendicular to its layers. If p, d or f levels of Te form a band edge, spin–orbit coupling mixes them, which can brighten a weak or forbidden transition, though not one that parity forbids, and can shrink the spread between polarisations.", "The remaining notes are on the crystal's structure and ground state.", "The magnetic order is undecided, since the lowest states are too close to rank with confidence."]}, "run_times": {"this_property": ["HSE06 single point with band energies, 5 runs (32 atoms, 8 k-points, spin-polarised): from 1.8 min to 4.7 min (both of those: bands at 4 k-points) on 32 vCPUs (AMD EPYC), summing to 13 min.", "PBEsol+U single point, 2 runs (32 atoms, 4 k-points, spin-polarised): 26 to 43 s each on 4 vCPUs (Intel Xeon 6975P-C).", "PBEsol+U search for the lowest filling of the orbitals (32 atoms, 4 k-points, spin-polarised, light settings): 90 s on one H100 GPU.", "r²SCAN+rVV10 single point with independent-particle optics (32 atoms, 120 k-points, 30-point k-mesh for the optics, 464 bands, k·p interpolation between the k-points, spin-polarised): 9.7 min on 16 vCPUs (Intel Xeon).", "r²SCAN+rVV10 single point with independent-particle optics (32 atoms, 120 k-points, 1 k-point for the optics, 120 empty bands, spin-polarised): 7.3 min on 16 vCPUs (Intel Xeon).", "Together these used 11 vCPU-hours and 90 s of an H100."]}}